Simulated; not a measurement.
{"molecule": "WCl3(NH2)", "what": "How amidotrichlorotungsten ionises, takes up an electron and breaks into ions, in the gas", "formula": "H2Cl3NW", "ligands": {"NH2": "amido"}, "about": "Each species is calculated as one molecule in vacuum, in its lowest form found. Molecules are chosen to fill series, and some have never been made.", "series": ["The ions of MCl3(NH2), in the gas", "The ions of WCl3X, in the gas", "The ions of WClₙ(NH2), in the gas", "The ions of WCl₄₋ₙ(NH2)ₙ, in the gas", "Ions by the loss of Cl from MCl3(NH2), in the gas", "Ions by the loss of Cl from WCl3X, in the gas", "Ions by the loss of Cl from WClₙ(NH2), in the gas", "Ions by the loss of NH2 from MCl3(NH2), in the gas", "Ions by the loss of X from WCl3X, in the gas", "Ions by the loss of NH2 from WClₙ(NH2), in the gas"], "method": {"program": "PySCF 2.15.1, with density fitting. Our own code converges most of its orbitals, by direct minimisation, moves the atoms, and does some of its sums in a faster order.", "structures": "Relaxed in ωB97X-D3(BJ) and def2-TZVP (def2-SVP on C and H past 12 atoms), with core potentials beyond Kr, and with diffuse s and p functions for an anion. Differences of its forces gave the harmonic vibrations. Hirshfeld's charges and spins rest on spherical, spin-restricted Hartree–Fock atoms in their ground configurations, with fractional fillings.", "search": "A neutral's shapes, conformers and spins were searched with the learned potential OrbMol-v2, and then with DFT. Each ion was relaxed in its likely spins, first in def2-SVP, from the neutral's structure, from forms that the potential proposed and, with up to 8 atoms, from stretched and bent ones. It's the lowest form that any start reached, even if its bonds changed. Other isomers weren't searched for, and may lie lower.", "energies": "Differences of single points on those structures, with all electrons and scalar relativity (X2C), in x2c-TZVPPall with diffuse s, p and d functions (on H, x2c-TZVPall with a diffuse s). Each electronic state is the lowest found in ωB97X-D3(BJ), and the other methods start from it. Open shells are unrestricted, and so is a singlet where that was found to lower it. The main method is ωB97M-V, whose VV10 term is added after convergence, and B2GP-PLYP is a double hybrid. Each species has the spin that is lowest in ωB97M-V, unless all three other functionals put another lower. PBE0, and r²SCAN more so, tend to spread a hole or an extra electron too widely, which makes such ions too stable. An anion counts only if it holds its electron, in ωB97M-V and at its own structure, since the energy of one that doesn't depends on the basis.", "CCSD(T)": "On BHandHLYP's determinant of the same state, in x2c-QZVPPall with diffuse s to f functions (on H, x2c-TZVPPall with diffuse s and p). The empty orbitals are cut to the natural ones with fillings over about 10⁻⁴, and MP2 adds the rest. The valence is correlated, with the outer core of groups 1 to 12 and the filled d shell of groups 13 and 14. It isn't extrapolated to a complete basis.", "shared_terms": "Every method's value includes the same spin–orbit shift, from two-component X2C with Boettger's screening, in a split-valence basis, with 30% exact and 70% non-collinear Slater exchange, whose spin part is scaled where a transition metal's spin would otherwise change. In tests that scaling itself lowered a state by up to 0.14 eV (2% of an ionisation energy), and which states had it isn't recorded. The shift can also miss much of a degenerate level's lowering, which matters most in small radicals of heavy metals. Adiabatic values and thresholds are for 0 K, with the same unscaled zero-point energies. Vertical ones have none. An affinity is positive where the anion lies below the neutral.", "neutrals_whose_search_was_refined_in_PBE0-D3(BJ)_in_dft": ["WCl3(NH2)", "WCl3", "NH2"]}, "checks_against_measurements": ["On 24 measured vertical ionisation energies of transition metals' compounds (d⁰ and d¹⁰ halides and oxides, metallocenes and two carbonyls), ωB97M-V is off by a mean of 0.22 eV (2.3%), which passes the limit of 5% that was set beforehand, as do its trends. It had no case like this one, so this counts as unchecked.", "On 23 measured adiabatic ionisation energies of transition metals' compounds (small oxides, carbonyls, Cp compounds and three monofluorides), ωB97M-V is off by a mean of 0.22 eV (2.9%), which passes the limit of 5% that was set beforehand, as do its trends. It had no case like this one, so this counts as unchecked.", "On 36 measured adiabatic electron affinities of transition metals' compounds (mostly oxides and carbonyls, with only two halides), ωB97M-V is off by a mean of 0.20 eV (9.8%), which passes the limit of 12% that was set beforehand, as do its trends. It had no case like this one, so this counts as unchecked.", "On 14 measured vertical detachment energies (two thirds of them of metal halides' closed-shell anions), ωB97M-V is off by a mean of 0.13 eV (2.7%), but that is too few to judge. It gave no value for 1 more. Its mean signed error is -2.0%, and its largest is 0.22 eV. Its differences between related molecules are 17% off, and 5 of the 5 that are clearly not zero have the right sign. The other methods' mean errors are PBE0-D3(BJ) 11.1% on 14, r²SCAN-D4 15.0% on 14, B2GP-PLYP-D3(BJ) 5.4% on 14, CCSD(T) 1.2% on 14.", "On 16 measured thresholds of dissociative ionisation (of halomethanes, three hydrides and three carbonyls), ωB97M-V is off by a mean of 0.25 eV (2.1%), which passes the limit of 3% that was set beforehand, as do its trends. It had no case like this one, so this counts as unchecked.", "Vertical affinities and the other thresholds have no check of their own."], "check_of_the_search": "120 of these molecules, of up to 25 atoms, were drawn at random and calculated again from other starts, with twice the search. Of 63 main-group ones, 59 kept their ionisation energies and adiabatic affinity within 0.05 eV (about 0.5% of an ionisation energy), and in 1 a value changed by over 0.2 eV or only one search found the ion. Of 57 with a transition metal, 54 kept their ionisation energies and adiabatic affinity within 0.05 eV (about 0.5% of an ionisation energy), and in none a value changed by over 0.2 eV or only one search found the ion.", "check_in_a_second_code": "Psi4 1.11 repeated ωB97M-V's single points for 56 small molecules drawn at random, from its own first guess and with no search for the electronic state. Of 99 adiabatic ionisation energies and affinities, 88 agree within 0.02 eV (about 0.2% of an ionisation energy, or 1% of an affinity), and 9 differ by over 0.1 eV. In 8 of those Psi4's total energies are the higher, as they would be if it stopped in a higher state. The median difference is 0.3 meV. ", "doubts": ["Some of these results are doubtful; see the notes after them."], "ionisation": {"vertical_ionisation_energy": {"eV": {"ωB97M-V": 7.88, "PBE0-D3(BJ)": 7.73, "r²SCAN-D4": 7.55, "B2GP-PLYP-D3(BJ)": 7.56, "CCSD(T)": 7.67}, "agreement": "They agree on its sign, and span 0.33 eV (4% of ωB97M-V's).", "of_which_eV": {"spin–orbit": 0.03}}, "adiabatic_ionisation_energy": {"eV": {"ωB97M-V": 7.47, "PBE0-D3(BJ)": 7.3, "r²SCAN-D4": 7.17, "B2GP-PLYP-D3(BJ)": 7.22, "CCSD(T)": 7.36}, "agreement": "They agree on its sign, and span 0.30 eV (4% of ωB97M-V's).", "of_which_eV": {"zero-point": 0.01, "spin–orbit": 0.02}}, "the_ion's_relaxation_from_the_neutral's_structure_in_ωB97M-V_eV": -0.41, "the_orbital_that_is_emptied_in_ωB97M-V": {"percent_on": {"W 5d": 62, "Cl 3p": 28, "N 2p": 6}, "rms_radius_Å": 1.7, "without_that_electron_it_is_a": "doublet"}}, "attachment": {"vertical_electron_affinity": {"eV": {"ωB97M-V": 1.16, "PBE0-D3(BJ)": 1.1, "r²SCAN-D4": 0.97, "B2GP-PLYP-D3(BJ)": 1.01, "CCSD(T)": 1.11}, "agreement": "They agree on its sign, and span 0.19 eV (16% of ωB97M-V's).", "of_which_eV": {"spin–orbit": 0.03}}, "adiabatic_electron_affinity": {"eV": {"ωB97M-V": 2.01, "PBE0-D3(BJ)": 1.86, "r²SCAN-D4": 1.78, "B2GP-PLYP-D3(BJ)": 1.85, "CCSD(T)": 2.01}, "agreement": "They agree on its sign, and span 0.23 eV (11% of ωB97M-V's).", "of_which_eV": {"zero-point": 0.01, "spin–orbit": -0.02}}, "anion's_vertical_detachment_energy": {"eV": {"ωB97M-V": 2.83, "PBE0-D3(BJ)": 2.7, "r²SCAN-D4": 2.52, "B2GP-PLYP-D3(BJ)": 2.65, "CCSD(T)": 2.75}, "agreement": "They agree on its sign, and span 0.31 eV (11% of ωB97M-V's).", "of_which_eV": {"spin–orbit": -0.03}}, "the_ion's_relaxation_from_the_neutral's_structure_in_ωB97M-V_eV": -0.89, "the_extra_electron's_orbital_in_the_relaxed_anion_in_ωB97M-V": {"percent_on": {"W 5d": 71, "Cl 3p": 24}, "rms_radius_Å": 1.7, "without_that_electron_it_is_a": "triplet"}}, "breaking": {"a_threshold_is": "The least energy that an electron has to bring, for two parts at rest in their lowest forms. An ion can appear later than that, since no barrier or rate of breaking is calculated, and attachment happens only at the molecule's resonances, which aren't calculated either. A negative threshold means that the step gives out energy. To break a bond into neutrals or an ion pair, an electron usually has to excite the molecule first, which can take several eV more than the energy given. Only the breaks that are listed were calculated, and another, such as one within a ligand or the loss of H2 or HX, may need less.", "breaks": [{"parts": [{"species": "WCl2(NH2)", "name": "amidodichlorotungsten", "spins": {"WCl2(NH2)": "quartet", "WCl2(NH2)⁺": "triplet", "WCl2(NH2)⁻": "triplet"}, "in_ωB97M-V_eV": {"adiabatic ionisation energy": 7.7, "adiabatic electron affinity": 1.03}}, {"species": "Cl", "name": "chlorine atom", "spins": {"Cl": "doublet", "Cl⁺": "triplet", "Cl⁻": "singlet"}, "in_ωB97M-V_eV": {"adiabatic ionisation energy": 12.99, "adiabatic electron affinity": 3.59}}], "thresholds": [{"bond dissociation energy at 0 K": "WCl3(NH2) → WCl2(NH2) + Cl", "eV": {"ωB97M-V": 3.77, "PBE0-D3(BJ)": 3.76, "r²SCAN-D4": 3.89, "B2GP-PLYP-D3(BJ)": 3.83, "CCSD(T)": 3.68}, "agreement": "They agree on its sign, and span 0.21 eV (6% of ωB97M-V's).", "of_which_eV": {"zero-point": -0.04, "spin–orbit": 0.01}}, {"dissociative ionisation": "e⁻ + WCl3(NH2) → WCl2(NH2)⁺ + Cl + 2 e⁻", "eV": {"ωB97M-V": 11.47, "PBE0-D3(BJ)": 11.4, "r²SCAN-D4": 11.4, "B2GP-PLYP-D3(BJ)": 11.41, "CCSD(T)": 11.37}, "agreement": "They agree on its sign, and span 0.10 eV (1% of ωB97M-V's).", "of_which_eV": {"zero-point": -0.03, "spin–orbit": -0.04}, "dissociation_energy_of_WCl3(NH2)⁺_into_these_in_ωB97M-V_eV": 4.0}, {"dissociative ionisation": "e⁻ + WCl3(NH2) → WCl2(NH2) + Cl⁺ + 2 e⁻", "eV": {"ωB97M-V": 16.75, "PBE0-D3(BJ)": 16.73, "r²SCAN-D4": 16.92, "B2GP-PLYP-D3(BJ)": 16.72, "CCSD(T)": 16.58}, "agreement": "They agree on its sign, and span 0.34 eV (2% of ωB97M-V's).", "of_which_eV": {"zero-point": -0.04, "spin–orbit": 0.04}, "dissociation_energy_of_WCl3(NH2)⁺_into_these_in_ωB97M-V_eV": 9.28}, {"dissociative attachment": "e⁻ + WCl3(NH2) → WCl2(NH2)⁻ + Cl", "eV": {"ωB97M-V": 2.74, "PBE0-D3(BJ)": 2.88, "r²SCAN-D4": 2.99, "B2GP-PLYP-D3(BJ)": 2.75, "CCSD(T)": 2.55}, "agreement": "They agree on its sign, and span 0.44 eV (16% of ωB97M-V's).", "of_which_eV": {"zero-point": -0.07, "spin–orbit": 0.0}, "dissociation_energy_of_WCl3(NH2)⁻_into_these_in_ωB97M-V_eV": 4.75}, {"dissociative attachment": "e⁻ + WCl3(NH2) → WCl2(NH2) + Cl⁻", "eV": {"ωB97M-V": 0.18, "PBE0-D3(BJ)": 0.24, "r²SCAN-D4": 0.32, "B2GP-PLYP-D3(BJ)": 0.32, "CCSD(T)": 0.16}, "agreement": "They agree on its sign, and span 0.16 eV (89% of ωB97M-V's).", "of_which_eV": {"zero-point": -0.04, "spin–orbit": 0.05}, "dissociation_energy_of_WCl3(NH2)⁻_into_these_in_ωB97M-V_eV": 2.19}, {"ion pair": "e⁻ + WCl3(NH2) → WCl2(NH2)⁺ + Cl⁻ + e⁻", "eV": {"ωB97M-V": 7.88, "PBE0-D3(BJ)": 7.88, "r²SCAN-D4": 7.83, "B2GP-PLYP-D3(BJ)": 7.9, "CCSD(T)": 7.85}, "agreement": "They agree on its sign, and span 0.07 eV (1% of ωB97M-V's).", "of_which_eV": {"zero-point": -0.03, "spin–orbit": 0.0}}]}, {"parts": [{"species": "WCl3", "name": "tungsten trichloride", "spins": {"WCl3": "quartet", "WCl3⁺": "triplet", "WCl3⁻": "quintet"}, "in_ωB97M-V_eV": {"adiabatic ionisation energy": 8.31, "adiabatic electron affinity": 1.84}}, {"species": "NH2", "name": "amino radical", "spins": {"NH2": "doublet", "NH2⁺": "triplet", "NH2⁻": "singlet"}, "in_ωB97M-V_eV": {"adiabatic ionisation energy": 11.11, "adiabatic electron affinity": 0.67}}], "thresholds": [{"bond dissociation energy at 0 K": "WCl3(NH2) → WCl3 + NH2", "eV": {"ωB97M-V": 3.6, "PBE0-D3(BJ)": 3.55, "r²SCAN-D4": 3.58, "B2GP-PLYP-D3(BJ)": 3.67, "CCSD(T)": 3.55}, "agreement": "They agree on its sign, and span 0.12 eV (3% of ωB97M-V's).", "of_which_eV": {"zero-point": -0.18, "spin–orbit": 0.07}}, {"dissociative ionisation": "e⁻ + WCl3(NH2) → WCl3⁺ + NH2 + 2 e⁻", "eV": {"ωB97M-V": 11.9, "PBE0-D3(BJ)": 11.77, "r²SCAN-D4": 11.65, "B2GP-PLYP-D3(BJ)": 11.8, "CCSD(T)": 11.8}, "agreement": "They agree on its sign, and span 0.25 eV (2% of ωB97M-V's).", "of_which_eV": {"zero-point": -0.17, "spin–orbit": -0.04}, "dissociation_energy_of_WCl3(NH2)⁺_into_these_in_ωB97M-V_eV": 4.43}, {"dissociative ionisation": "e⁻ + WCl3(NH2) → WCl3 + NH2⁺ + 2 e⁻", "eV": {"ωB97M-V": 14.7, "PBE0-D3(BJ)": 14.64, "r²SCAN-D4": 14.66, "B2GP-PLYP-D3(BJ)": 14.75, "CCSD(T)": 14.67}, "agreement": "They agree on its sign, and span 0.11 eV (1% of ωB97M-V's).", "of_which_eV": {"zero-point": -0.24, "spin–orbit": 0.07}, "dissociation_energy_of_WCl3(NH2)⁺_into_these_in_ωB97M-V_eV": 7.23}, {"dissociative attachment": "e⁻ + WCl3(NH2) → WCl3⁻ + NH2", "eV": {"ωB97M-V": 1.75, "PBE0-D3(BJ)": 1.76, "r²SCAN-D4": 1.85, "B2GP-PLYP-D3(BJ)": 1.93, "CCSD(T)": 1.69}, "agreement": "They agree on its sign, and span 0.24 eV (14% of ωB97M-V's).", "of_which_eV": {"zero-point": -0.2, "spin–orbit": 0.07}, "dissociation_energy_of_WCl3(NH2)⁻_into_these_in_ωB97M-V_eV": 3.76}, {"dissociative attachment": "e⁻ + WCl3(NH2) → WCl3 + NH2⁻", "eV": {"ωB97M-V": 2.93, "PBE0-D3(BJ)": 3.01, "r²SCAN-D4": 3.05, "B2GP-PLYP-D3(BJ)": 3.02, "CCSD(T)": 2.82}, "agreement": "They agree on its sign, and span 0.23 eV (8% of ωB97M-V's).", "of_which_eV": {"zero-point": -0.19, "spin–orbit": 0.07}, "dissociation_energy_of_WCl3(NH2)⁻_into_these_in_ωB97M-V_eV": 4.94}, {"ion pair": "e⁻ + WCl3(NH2) → WCl3⁺ + NH2⁻ + e⁻", "eV": {"ωB97M-V": 11.23, "PBE0-D3(BJ)": 11.23, "r²SCAN-D4": 11.11, "B2GP-PLYP-D3(BJ)": 11.16, "CCSD(T)": 11.08}, "agreement": "They agree on its sign, and span 0.15 eV (1% of ωB97M-V's).", "of_which_eV": {"zero-point": -0.18, "spin–orbit": -0.04}}]}], "notes": ["In ωB97M-V the lowest dissociative ionisation here is e⁻ + WCl3(NH2) → WCl2(NH2)⁺ + Cl + 2 e⁻, at 11.47 eV. It's the lowest in the other methods too.", "In ωB97M-V the lowest dissociative attachment here is e⁻ + WCl3(NH2) → WCl2(NH2) + Cl⁻, at 0.18 eV. It's the lowest in the other methods too."]}, "structures": [{"species": "WCl3(NH2)", "spin": "triplet", "⟨S²⟩_in_ωB97M-V": 2.01, "spins_relaxed": ["singlet", "triplet"], "electronic_energies_of_other_low_spins_over_this_one_eV": {"singlet": {"ωB97M-V": 0.24, "PBE0-D3(BJ)": 0.25, "r²SCAN-D4": 0.26, "B2GP-PLYP-D3(BJ)": 0.24, "note": "This is a mixture of spins (⟨S²⟩ is 0.89 in ωB97M-V), so the pure singlet's gap may differ much. It's probably about twice as large."}}, "in_ωB97X-D3(BJ)": {"parts": [{"part": "W", "count": 1, "Hirshfeld_charge_e": 0.51, "Hirshfeld_spin": 1.54}, {"part": "Cl", "count": 2, "distances_Å": {"W–Cl": 2.266}, "Hirshfeld_charge_e": -0.16, "Hirshfeld_spin": 0.1}, {"part": "Cl", "count": 1, "distances_Å": {"W–Cl": 2.274}, "Hirshfeld_charge_e": -0.17, "Hirshfeld_spin": 0.17}, {"part": "NH2", "count": 1, "distances_Å": {"W–N": 1.912}, "Hirshfeld_charge_e": -0.02, "Hirshfeld_spin": 0.08}], "angles_degrees": {"Cl–W–Cl": [107, 116], "Cl–W–N": [95, 115]}, "zero_point_energy_eV": 0.796, "harmonic_wavenumbers_cm⁻¹": "48 80 107 134 138 368 400 404 417 525 715 732 1576 3552 3649", "atoms_Å": "W 0.000 0.000 0.000; Cl 1.106 1.325 1.469; Cl -0.220 -2.037 0.986; Cl -2.088 0.680 -0.561; N 1.054 -0.648 -1.457; H 1.429 -0.097 -2.218; H 1.299 -1.626 -1.540"}}, {"species": "WCl3(NH2)⁺", "spin": "doublet", "⟨S²⟩_in_ωB97M-V": 0.76, "spins_relaxed": ["doublet", "quartet"], "starts_relaxed": {"by the learned potential": 28, "by DFT": 9}, "in_ωB97X-D3(BJ)": {"parts": [{"part": "W", "count": 1, "Hirshfeld_charge_e": 0.71, "Hirshfeld_spin": 0.76}, {"part": "Cl", "count": 2, "distances_Å": {"W–Cl": 2.194}, "Hirshfeld_charge_e": 0.04, "Hirshfeld_spin": 0.05}, {"part": "Cl", "count": 1, "distances_Å": {"W–Cl": 2.188}, "Hirshfeld_charge_e": 0.05, "Hirshfeld_spin": 0.1}, {"part": "NH2", "count": 1, "distances_Å": {"W–N": 1.864}, "Hirshfeld_charge_e": 0.15, "Hirshfeld_spin": 0.04}], "angles_degrees": {"Cl–W–Cl": [110, 111, 117], "Cl–W–N": [106]}, "zero_point_energy_eV": 0.809, "harmonic_wavenumbers_cm⁻¹": "56 91 109 146 151 196 461 474 480 709 732 809 1579 3485 3578", "atoms_Å": "W 0.000 0.000 0.000; Cl 1.215 1.395 1.180; Cl -0.329 -1.862 1.100; Cl -1.898 0.771 -0.784; N 1.029 -0.450 -1.488; H 1.311 0.209 -2.212; H 1.381 -1.387 -1.675"}}, {"species": "WCl3(NH2)⁻", "spin": "quartet", "⟨S²⟩_in_ωB97M-V": 3.76, "spins_relaxed": ["doublet", "quartet"], "electronic_energies_of_other_low_spins_over_this_one_eV": {"doublet": {"ωB97M-V": 0.24, "PBE0-D3(BJ)": 0.33, "r²SCAN-D4": 0.23, "B2GP-PLYP-D3(BJ)": 0.25, "note": "This is a mixture of spins (⟨S²⟩ is 1.19 in ωB97M-V), so the pure doublet's gap may differ much."}}, "starts_relaxed": {"by the learned potential": 48, "by DFT": 16}, "in_ωB97X-D3(BJ)": {"parts": [{"part": "W", "count": 1, "Hirshfeld_charge_e": 0.27, "Hirshfeld_spin": 2.54}, {"part": "Cl", "count": 2, "distances_Å": {"W–Cl": 2.406}, "Hirshfeld_charge_e": -0.39, "Hirshfeld_spin": 0.14}, {"part": "Cl", "count": 1, "distances_Å": {"W–Cl": 2.362}, "Hirshfeld_charge_e": -0.34, "Hirshfeld_spin": 0.1}, {"part": "NH2", "count": 1, "distances_Å": {"W–N": 1.945}, "Hirshfeld_charge_e": -0.16, "Hirshfeld_spin": 0.07}], "angles_degrees": {"Cl–W–Cl": [94, 165], "Cl–W–N": [90, 141]}, "zero_point_energy_eV": 0.786, "harmonic_wavenumbers_cm⁻¹": "66 102 114 120 136 305 308 335 498 552 677 712 1551 3550 3650", "atoms_Å": "W 0.000 0.000 0.000; Cl 1.079 2.110 0.418; Cl -0.711 -2.298 0.053; Cl -2.187 0.872 0.190; N 1.339 -0.432 -1.343; H 1.959 0.259 -1.743; H 1.328 -1.293 -1.872"}}], "notes_on_the_results": {"doubts": ["The singlet of WCl2(NH2)⁺ lies too close to its triplet to be sure of its spin.", "The methods disagree on the spin of WCl2(NH2)⁻: the quintet is lower in PBE0-D3(BJ), by up to 0.06 eV. The relaxed WCl2(NH2)⁻ is taken as the triplet in every method.", "The singlet of WCl3⁺ lies too close to its triplet to be sure of its spin."]}, "run_times": ["ωB97X-D3(BJ) relaxations of a neutral species, with its vibrations, and its single points in four functionals and with spin–orbit coupling, and its ions at that structure, its Hartree–Fock orbitals and its dipole in small fields, in PySCF (7 atoms): 1,298 s on 8 vCPUs (AMD EPYC).", "CCSD(T) in a quadruple-zeta basis, in PySCF, 18 runs (4 to 7 atoms): 341 to 6,953 s each on 16 vCPUs (AMD EPYC, Intel Xeon).", "search over the ions' shapes, conformers and spins, with the learned potential OrbMol-v2, 4 runs (3 to 7 atoms): 16 to 43 s each on 4 vCPUs (AMD EPYC).", "ωB97X-D3(BJ) relaxations of a cation, with its vibrations, and its single points in four functionals and with spin–orbit coupling, in PySCF (7 atoms): 1,006 s on 8 vCPUs (AMD EPYC).", "ωB97X-D3(BJ) relaxations of an anion, with its vibrations, and its single points in four functionals and with spin–orbit coupling, in PySCF (7 atoms): 1,923 s on 8 vCPUs (Intel Xeon).", "search over shapes, conformers and spins, with the learned potential OrbMol-v2 (6 atoms): 31 s on 4 vCPUs (AMD EPYC).", "ωB97X-D3(BJ) relaxations of a neutral species, with its vibrations, and its single points in four functionals and with spin–orbit coupling, and its ions at that structure, its Hartree–Fock orbitals and its dipole in small fields, in PySCF, 4 runs (1 to 6 atoms): 20 to 1,736 s each on 4 vCPUs (AMD EPYC).", "ωB97X-D3(BJ) relaxations of a cation, with its vibrations, and its single points in four functionals and with spin–orbit coupling, in PySCF, 4 runs (1 to 6 atoms): 14 to 1,649 s each on 4 vCPUs (AMD EPYC, Intel Xeon).", "ωB97X-D3(BJ) relaxations of an anion, with its vibrations, and its single points in four functionals and with spin–orbit coupling, in PySCF, 4 runs (1 to 6 atoms): 13 to 2,433 s each on 4 vCPUs (AMD EPYC, Intel Xeon).", "CCSD(T) in a quadruple-zeta basis, in PySCF, 6 runs (1 to 3 atoms): 6 to 10 s each on 4 vCPUs (AMD EPYC)."]}